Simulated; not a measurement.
{"subject": "Segregation of Si to the coincidence interface of Cu(111) with Ti(0001)", "series": ["Guests at the coincidence interface of Cu(111) with Ti(0001), in which the guest changes", "Si at the interfaces of Cu (fcc), in which the other material or the faces that meet changes"], "method": "Plane-wave PAW r²SCAN, at a cutoff of 450 eV, with no spin–orbit coupling, zero-point energy or entropy. The periodic cell has 120 sites and one guest for every 0.66 nm² of the interface, 8.8 Å from its images. Its size is fixed, and its second interface, whose atoms are held, is 14.7 Å away across the Cu. The learned potential PET-MAD proposed forms at the interface from 47 starts. r²SCAN relaxed 6 of those forms, mostly the likeliest to be lowest. The perfect crystal, in a cell of 108 sites, was searched likewise. The starts had the guest both on sites and in holes, and an atom that it replaces goes to the perfect crystal. A guest beside a vacancy wasn't tried, and a large one may lie lower there. Nor was it tried on the sites of the Ti or inside that, where it may lie lower. Relaxations ran to 0.015 eV/Å, looser than the program's default, on 6 k-points with a Gaussian smearing of 0.25 eV. Each energy is a single point on 35 k-points, at a smearing of 0.15 eV, with a search for lower electronic states, extrapolated to no smearing. In those the program solves a few k-points and interpolates to the rest, which isn't its default, and the search's trials take a coarser mesh. The other cells' meshes are about as dense. The other methods are such single points on r²SCAN's lowest structures, scaled to their own volume of Cu: PBEsol (360 eV, lengths × 0.9964) and RPBE (360 eV, lengths × 1.0269). Neighbours are an element's atoms up to 1.25 times as far as its nearest. A Bader charge is left out where the program warned that the basins are ill-defined. A segregation energy is a form's energy less that of the guest's lowest form in the perfect crystal, so a negative one means that the interface binds it. Whether the guest would dissolve or precipitate isn't tested.", "known_errors": "In our tests on 6 cases at interfaces, twice the area moved the lowest segregation energy by 0.04 eV on average (8% of the mean size, and at most 0.11 eV), and the change in the work of separation by 0.07 eV on average (8% of the mean size, and at most 0.18 eV). Harder searches on other potentials found a form over 0.05 eV lower, in the bulk or at the interface, in none of 20 random cases, and on the faces in 4 of 20. None of those tests had a compound wire or SiO2. ", "lab_check": "Too few measurements could be compared to pass or fail our segregation energies at interfaces. Against the only one, a loosely measured enthalpy at Al's interface with Al₂O₃, r²SCAN bound the guest too weakly, by 57% of the measured size.", "clean_interface": {"method": "r²SCAN", "surface_cells_of_wire_and_partner": [4, 3], "angle_between_their_shortest_lattice_vectors_deg": 30.0, "wire_strain_percent": 0, "partner_principal_strains_percent": [-0.6, -0.6], "wire_thickness_A": 14.7, "partner_thickness_A": 9.2, "wire_atoms_in_a_full_layer": 12, "wire_atoms_added_at_the_interface": 0, "wires_outer_layers": [{"atoms": 12, "spacing_from_the_partners_first_layer_A": 2.27}], "pairs_across_the_interface": {"Cu-Ti": {"shortest_A": 2.49, "within_3.5_A": {"pairs_per_nm2": 54.2, "mean_A": 2.88}}}, "work_of_separation_J_m2": 3.37, "work_of_parting_one_layer_within_the_wire_J_m2": 2.93, "found_by": "learned potentials' searches over translations and the number of the wire's atoms, with the lowest forms relaxed in r²SCAN. The orientation and termination were chosen, and the interface was kept sharp."}, "in_the_perfect_crystal": [{"form": "in place of Cu", "r²SCAN": {"site_without_the_guest": {"neighbours": "12 Cu at a mean 2.53 Å", "Voronoi_volume_A3": 11.4}, "guest_to_neighbours_A": {"Cu": [2.52, 2.52, 2.52, 2.52, 2.52, 2.52, 2.52, 2.52, 2.52, 2.52, 2.52, 2.52]}, "guest_Voronoi_volume_A3": 11.3, "largest_move_of_the_host_A": 0.02, "guest_Bader_charge_e": 0.1}}], "at_the_interface": [{"form": "in place of Cu, 1.1 Å from the plane", "such_places_per_nm2": 4.52, "r²SCAN": {"site_without_the_guest": {"neighbours": "9 Cu at a mean 2.55 Å and 3 Ti at a mean 2.75 Å", "Voronoi_volume_A3": 12.3}, "guest_to_neighbours_A": {"Cu": [2.38, 2.38, 2.38, 2.56, 2.56, 2.56, 2.66, 2.66, 2.67], "Ti": [2.75, 2.75, 2.75]}, "guest_Voronoi_volume_A3": 12.0, "largest_move_of_the_host_A": 0.05, "segregation_energy_eV": -0.41}}, {"form": "in place of Cu, 1.1 Å from the plane (the roomiest site)", "such_places_per_nm2": 13.55, "r²SCAN": {"site_without_the_guest": {"neighbours": "9 Cu at a mean 2.54 Å and 1 Ti at a mean 2.49 Å", "Voronoi_volume_A3": 12.5}, "guest_to_neighbours_A": {"Cu": [2.37, 2.45, 2.46, 2.48, 2.58, 2.59, 2.6, 2.63, 2.68], "Ti": [2.62, 2.88, 2.89]}, "guest_Voronoi_volume_A3": 12.3, "largest_move_of_the_host_A": 0.29, "segregation_energy_eV": -0.23}}, {"form": "in place of Cu, 3.2 Å from the plane", "such_places_per_nm2": 4.52, "r²SCAN": {"site_without_the_guest": {"neighbours": "12 Cu at a mean 2.53 Å", "Voronoi_volume_A3": 11.5}, "guest_to_neighbours_A": {"Cu": [2.48, 2.48, 2.49, 2.52, 2.52, 2.53, 2.54, 2.54, 2.54, 2.55, 2.55, 2.55]}, "guest_Voronoi_volume_A3": 11.3, "largest_move_of_the_host_A": 0.04, "guest_Bader_charge_e": 0.07, "segregation_energy_eV": -0.05}}, {"form": "in place of Cu, 3.2 Å from the plane (the tightest site)", "such_places_per_nm2": 13.55, "r²SCAN": {"site_without_the_guest": {"neighbours": "12 Cu at a mean 2.54 Å", "Voronoi_volume_A3": 11.5}, "guest_to_neighbours_A": {"Cu": [2.48, 2.49, 2.51, 2.51, 2.51, 2.52, 2.53, 2.53, 2.54, 2.55, 2.57, 2.59]}, "guest_Voronoi_volume_A3": 11.4, "largest_move_of_the_host_A": 0.05, "segregation_energy_eV": -0.05}}, {"form": "near a site of Cu, whose atom it has pushed into a hole, 0.9 Å from the plane", "such_places_per_nm2": 13.55, "r²SCAN": {"site_without_the_guest": {"neighbours": "9 Cu at a mean 2.54 Å and 1 Ti at a mean 2.49 Å", "Voronoi_volume_A3": 12.5}, "guest_off_that_site_A": 0.8, "guest_to_neighbours_A": {"Cu": [2.31, 2.33, 2.35, 2.37, 2.42, 2.46, 2.75], "Ti": [2.61, 2.69, 2.75]}, "guest_Voronoi_volume_A3": 11.7, "largest_move_of_the_host_but_for_the_pushed_atom_A": 0.93, "segregation_energy_eV": 0.68}}, {"form": "near a site of Cu, whose atom it has pushed into a hole, 0.9 Å from the plane", "such_places_per_nm2": 13.55, "r²SCAN": {"site_without_the_guest": {"neighbours": "9 Cu at a mean 2.54 Å and 1 Ti at a mean 2.49 Å", "Voronoi_volume_A3": 12.5}, "guest_off_that_site_A": 0.98, "guest_to_neighbours_A": {"Cu": [2.33, 2.34, 2.34, 2.39, 2.39, 2.43, 2.8, 2.91], "Ti": [2.6, 2.66, 2.98]}, "guest_Voronoi_volume_A3": 11.8, "largest_move_of_the_host_but_for_the_pushed_atom_A": 0.9, "segregation_energy_eV": 0.8}}], "lowest_form": {"segregation_energy_eV": {"r²SCAN": -0.41, "PBEsol": -0.36, "RPBE": -0.36}, "agreement": "The methods agree on the sign. In r²SCAN, PBEsol and RPBE the interface binds the guest. They span 0.05 eV, or 12% of the largest."}, "cohesion": {"method": "The cell is parted between its two materials by 13 Å of vacuum, with a dipole correction, and relaxed. The change in the work of separation is the guest's energy on the faces less that in its lowest form at the interface (Rice and Wang's measure), so a positive one strengthens it and a negative one embrittles it. This is ideal brittle parting, with no plasticity, and it matters only as far as the guest gathers there. r²SCAN relaxed 4 of the potential's forms on the faces. The two materials stay joined at the cell's second interface.", "lab_check": "This sort missed its lab check, of the sign of a guest's effect on adhesion. With the guest in the lowest form that counted on either face, r²SCAN (in some cases r²SCAN+rVV10) had the right sign in 12 of 13 cases where it lowers a measured adhesion, and in 6 of 11 where it raises one (3 of 11 before we found values on oxides' faces unsound, and stopped counting them). With the guest kept on the wire's face those were 9 of 13 and 9 of 11. Most of the measurements are loose, and a bare face can be far more reactive than a real one.", "doubts": ["Some of these results are doubtful; see the notes after them."], "with_the_guest_on_the_face_of_the_wire": {"form": "in place of Cu, in the outermost plane of the face of Cu", "r²SCAN": {"site_without_the_guest": {"neighbours": "9 Cu at a mean 2.52 Å"}, "guest_to_neighbours_A": {"Cu": [2.5, 2.5, 2.5, 2.5, 2.5, 2.5, 2.53, 2.53, 2.53]}, "largest_move_of_the_host_A": 0.06, "guest_Bader_charge_e": 0.0, "change_in_work_function_eV": -0.01, "segregation_energy_eV": -0.45}, "change_in_work_of_separation_eV_per_guest": {"r²SCAN": -0.04, "PBEsol": -0.03, "RPBE": 0.07}, "at_this_coverage": {"r²SCAN": {"J_m2": -0.01, "percent_of_the_clean_work": -0.3}}, "agreement": "In RPBE it raises the work of separation of the interface. In r²SCAN and PBEsol the value is within 0.05 eV of zero. They span 0.11 eV, or 157% of the largest."}, "with_the_guest_on_the_face_of_the_other_material": {"form": "added, 1.7 Å beyond the outermost plane of the face of Ti", "r²SCAN": {"guest_to_neighbours_A": {"Ti": [2.39, 2.56, 2.78, 2.93]}, "largest_move_of_the_host_A": 0.46, "change_in_work_function_eV": 0.45, "segregation_energy_eV": 0.04}, "change_in_work_of_separation_eV_per_guest": {"r²SCAN": 0.45, "PBEsol": 0.44, "RPBE": 0.31}, "at_this_coverage": {"r²SCAN": {"J_m2": 0.11, "percent_of_the_clean_work": 3.2}}, "agreement": "The methods agree on the sign. In r²SCAN, PBEsol and RPBE it raises the work of this parting, which isn't the easiest. They span 0.14 eV, or 31% of the largest."}, "notes_on_the_results": {"doubts": ["In r²SCAN, PBEsol and RPBE, on the faces, the cell without the guest is magnetic, and the guest can change its moments.", "The clean Cu parts more easily within itself, so this isn't where the joint would break, and its own atoms may also gain by staying on the other face."]}}, "structure": {"about": "The lowest form at the interface, relaxed in r²SCAN, in Å, from the guest outwards. The interface is normal to z.", "cell": [[7.585, 4.379, 0.0], [-7.585, 4.379, 0.0], [0.0, 0.0, 23.902]], "atoms": "Si 0.00 0.00 0.00; Cu -1.18 2.06 -0.05; Cu -1.19 -2.06 -0.04; Cu 2.38 -0.01 -0.04; Cu -1.27 0.69 -2.11; Cu 0.04 -1.45 -2.11; Cu 1.24 0.75 -2.11; Cu -2.66 -0.01 -0.06; Cu 1.32 2.30 -0.05; Cu 1.34 -2.30 -0.06; Ti 0.82 1.39 2.22; Ti -1.62 -0.01 2.22; Ti 0.80 -1.42 2.22; Cu -2.54 -1.47 -2.15; Cu 0.00 2.94 -2.15; Cu 2.55 -1.47 -2.15; Ti -1.71 2.97 2.24; Ti 3.43 -0.02 2.24; Ti -1.73 -2.98 2.24; Cu 3.86 2.08 -0.06; Cu 3.86 -2.08 -0.06; Cu -2.49 2.92 -2.13; Cu -1.29 -3.62 -2.13; Cu 3.78 0.69 -2.13; Cu -3.81 0.74 -2.14; Cu 0.00 1.46 -4.19; Cu -1.26 -0.74 -4.19; Cu 1.27 -0.73 -4.19; Ti 0.00 -0.01 4.52; Ti -4.24 -1.42 2.22; Ti -4.25 1.41 2.22; Cu -5.05 -0.01 0.00; Cu 5.06 0.00 0.02; Cu -2.52 1.46 -4.18; Cu 2.52 1.45 -4.18; Cu 0.00 -2.91 -4.18; Ti 0.00 2.91 4.45; Ti 2.53 1.46 4.44; Ti 2.52 -1.47 4.45; Ti -2.54 1.46 4.44; Ti 0.00 -2.93 4.44; Ti -2.53 -1.47 4.45; Cu -5.03 -1.45 -2.14; Cu -3.79 -0.73 -4.20; Cu 1.27 3.64 -4.20; Cu 3.80 -0.74 -4.20; Cu 0.00 0.00 -6.26; Cu -6.32 0.70 -2.14; Cu 5.05 1.45 -4.20; Cu -5.06 1.46 -4.20; Cu 1.26 2.18 -6.26; Cu -1.27 2.18 -6.26; Cu 2.53 0.00 -6.26; Cu -1.26 -2.19 -6.26; Cu -2.53 0.00 -6.26; Cu 1.26 -2.19 -6.26; Ti -5.06 -0.01 4.49; Ti 5.05 -0.01 4.52; Ti -6.69 -0.02 2.22; Ti 0.84 1.44 6.88; Ti -1.68 -0.01 6.88; Ti 0.84 -1.47 6.88; Cu 7.46 0.00 -0.06; Cu 6.32 -0.72 -4.20; Cu 3.79 2.18 -6.26; Cu -3.79 2.18 -6.26; Cu 0.00 -4.38 -6.26; Ti -1.69 2.91 6.88; Ti 3.37 -0.01 6.89; Ti -1.69 -2.93 6.88; Cu -5.06 0.00 -6.26; Cu 5.06 0.00 -6.27; Ti -4.22 1.44 6.88; Ti -4.22 -1.46 6.88; Cu 1.26 0.73 -8.33; Cu -1.27 0.73 -8.33; Cu 0.00 -1.47 -8.33; Cu 0.00 2.91 -8.31; Cu 2.53 -1.46 -8.31; Cu -2.53 -1.46 -8.31; Ti 0.00 -0.01 9.13; Cu 2.53 2.91 -8.33; Cu 3.79 0.73 -8.33; Cu -2.53 2.91 -8.33; Cu -3.79 0.73 -8.33; Ti 2.52 1.45 9.11; Ti 0.00 2.91 9.11; Ti -2.53 1.45 9.11; Ti 2.52 -1.47 9.11; Ti 0.00 -2.93 9.11; Ti -2.53 -1.47 9.11; Ti -6.73 -0.01 6.88; Ti 5.05 -0.01 9.13; Ti -5.06 -0.01 9.13; Cu 6.32 0.73 -8.33; Cu 0.00 1.47 -10.38; Cu 1.28 -0.75 -10.38; Cu -1.28 -0.74 -10.38; Cu -6.33 0.73 -8.33; Cu 2.52 1.45 -10.42; Cu -2.53 1.45 -10.42; Cu 0.00 -2.92 -10.42; Cu 1.24 3.63 -10.37; Cu -1.25 3.63 -10.38; Cu 3.77 -0.74 -10.38; Cu 2.53 -2.91 -10.38; Cu -3.78 -0.75 -10.38; Cu -2.53 -2.91 -10.38; Cu 0.00 -0.01 11.57; Cu 2.52 -0.01 11.36; Cu -1.26 2.18 11.36; Cu 1.26 2.19 11.36; Cu -1.27 -2.19 11.36; Cu 1.26 -2.20 11.36; Cu -2.54 -0.01 11.36; Cu -0.01 4.37 11.36; Cu 3.79 2.18 11.36; Cu 3.79 -2.19 11.36; Cu 5.05 -0.01 11.57; Cu -5.06 -0.01 11.57"}, "run_times": ["relaxations with the learned potential PET-MAD, which propose the guest's sites, 3 runs (108 to 120 atoms): 104 to 262 s each on 16 vCPUs (AMD EPYC, Intel Xeon).", "r²SCAN relaxation, 14 runs (108 to 121 atoms): 94 to 976 s each on 8 vCPUs (AMD EPYC, AMD EPYC 9755, Intel Xeon).", "r²SCAN single point, with a search for lower electronic states, in the DFT code, 9 runs (108 to 121 atoms): 354 to 2,327 s each on 16 vCPUs (AMD EPYC, Intel Xeon).", "PBEsol stresses of the perfect crystal, for its lattice, in the DFT code (1 atoms): 4 s on 16 vCPUs (AMD EPYC).", "PBEsol single point, with a search for lower electronic states, in the DFT code, 2 runs (108 atoms): 319 to 565 s each on 8 vCPUs (AMD EPYC).", "RPBE stresses of the perfect crystal, for its lattice, in the DFT code (1 atoms): 5 s on 16 vCPUs (AMD EPYC).", "RPBE single point, with a search for lower electronic states, in the DFT code, 2 runs (108 atoms): 466 to 529 s each on 8 vCPUs (AMD EPYC).", "PBEsol single point, with a search for lower electronic states, in the DFT code (120 atoms): 1,041 s on 16 vCPUs (Intel Xeon).", "PBEsol single point, with a search for lower electronic states, in the DFT code, 2 runs (120 atoms): 21 to 31 s each on one H200.", "RPBE single point, with a search for lower electronic states, in the DFT code (120 atoms): 432 s on 16 vCPUs (AMD EPYC).", "RPBE single point, with a search for lower electronic states, in the DFT code, 2 runs (120 atoms): 23 to 26 s each on one H200.", "r²SCAN relaxation (120 atoms): 27 s on one H200.", "r²SCAN relaxation, 5 runs (120 to 121 atoms): 970 to 3,167 s each on 16 vCPUs (AMD EPYC, AMD EPYC 9755, Intel Xeon, Intel Xeon 6975P-C).", "r²SCAN single point, with a search for lower electronic states, in the DFT code (120 atoms): 118 s on one H200.", "r²SCAN relaxation, 2 runs (120 to 121 atoms): 21 to 33 s each on one H100.", "r²SCAN single point, with a search for lower electronic states, in the DFT code, 2 runs (120 to 121 atoms): 69 to 76 s each on one H100.", "PBEsol single point, with a search for lower electronic states, in the DFT code, 2 runs (120 to 121 atoms): 37 to 68 s each on one H100.", "RPBE single point, with a search for lower electronic states, in the DFT code, 2 runs (120 to 121 atoms): 28 to 103 s each on one H100."]}